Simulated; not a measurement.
{"formula": "BaMg3In2", "space_group": "C2/m", "property": "Bader charges", "method": {"name": "r²SCAN, with Bader's analysis of the density", "program": "our DFT code", "known_error": "In our tests on over 100 crystals, our DFT code's and VASP's mean charges of an element differed by 0.01 e in the median, and by about 0.3 e at most, in perchlorates, where our DFT code's match a calculation with all the electrons."}, "notes": ["Sites are numbered by element in the order of the structure's list, and are given only where an element's atoms differ by 0.05 e or more.", "A Bader charge is not an oxidation state: in a salt it's usually smaller, and in an alloy it also counts how the atoms share the space.", "Our own script averages the atoms' charges, and gives any maximum of the density on a bond between two like atoms of a non-metal or metalloid to those atoms.", "Electrons between the atoms, as in an electride, count as an atom's unless the density has a maximum there."], "structure": {"cell": {"a": 17.861, "b": 4.801, "c": 8.972, "beta": 114.78}, "sites": [["Ba", "4i", 0.1508, 0, 0.0718], ["Mg", "4i", 0.037, 0, 0.3679], ["Mg", "4i", 0.3162, 0, 0.5482], ["Mg", "4i", 0.4091, 0, 0.3303], ["In", "4i", 0.1888, 0, 0.6828], ["In", "4i", 0.4788, 0, 0.8292]], "relaxed_in": "r²SCAN", "starting_structure": "a calculated one from the Alexandria database"}, "values": {"mean_charges_e": {"Ba": 1.22, "Mg": 1.2, "In": -2.41}, "charges_of_unlike_sites_e": {"Mg1": 1.16, "Mg2": 1.27, "Mg3": 1.17, "In1": -2.73, "In2": -2.09}, "mean_basin_volumes_Å3": {"Ba": 32.0, "Mg": 11.5, "In": 54.0}}, "ground_state": {"method": "r²SCAN", "program": "our DFT code", "energy_above_hull_meV_per_atom": 16, "magnetic_order": "none"}, "run_times": {"this_property": ["Our DFT code, r²SCAN single point with Bader charges (12 atoms, 288 k-points): 16 s on 16 vCPUs (AMD EPYC)."]}}